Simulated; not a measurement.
{"step": "COOH* → COH* + O*", "face": "Rh(211)", "about": "Part of a network of reactions for the thermal atomic layer deposition of Rh on itself. The slab was cut from the crystal at rev-vdW-DF2's lattice (a = 3.811 Å), and is 8.4 Å thick, with its lowest 50% of atoms held. It has (111) terraces three atoms wide, between (100) steps. In rev-vdW-DF2's tests of this slab with Cl, CO and an adatom, a finer k-mesh than the energies' moved an energy of adsorption by up to 0.02 eV (1.3%), a wider cell (where the site was the same) by 0.006 eV (0.4%), and more held layers by 0.03 eV (1.7%), where the percentages are of those energies' mean size. The clean slab has no moment in rev-vdW-DF2, but r²SCAN+rVV10 has a magnetic state that is 2 meV an atom lower, which isn't used.", "method": "Plane-wave PAW DFT in our DFT code. rev-vdW-DF2 made the structures and vibrations, from starts that learned potentials proposed, and r²SCAN+rVV10, optB88-vdW and RPBE are single points on those structures. optB88-vdW is close kin to rev-vdW-DF2, so their agreement shows little, and RPBE has no dispersion, so it binds large fragments too weakly. A star marks what is adsorbed. Each fragment is alone in its cell on a clean face, where a film that grows is crowded and rough. Energies are electronic, with no zero-point energy unless they say so. The slab is Rh72, with its lowest 36 atoms held, in a cell of 1.07 nm² by 25 Å, with a dipole correction. Its k-mesh is 2×2 shifted for structures and 3×3 for energies, which are extrapolated from a Gaussian smearing of 0.2 eV. Each energy had a search for lower electronic states. rev-vdW-DF2's also tested for a magnet, and the other methods have spin only where it found one. Wavenumbers are with the slab held still, so by the reduced mass the stretch of a bond to one of its atoms is too low, by up to about half where that atom is much the lighter. Reactants and products are each at their lowest found, and apart, from runs that aren't among those timed here. Atoms count as bonded within 1.22 times the sum of their covalent radii plus 0.1 Å, and hollows of different stacking aren't told apart.", "search": "The learned potential PET-MAD began 18 scans and 40 guesses with the bonds half made, and refined the lowest, which it also tried at 24 other places. Another learned potential climbed from 32 copies of the lowest tops. DFT tried 3 of the lowest paths, and a lower one may exist. Moves between sites and conformers are taken to be faster than the step. One calculator jumped between all these structures, which is the likely cause of any warning on its trajectory's energy.", "known_errors": ["Against 15 barriers of small molecules on Ru, Rh, Ir and NiAl, derived from measurements (three are those of functionals that match molecular beams, one of them RPBE), the mean absolute error was 0.41 eV (46% of the mean size) in rev-vdW-DF2, 0.50 (55%) in r²SCAN+rVV10, 0.35 (39%) in optB88-vdW and 0.16 (18%) in RPBE. On average rev-vdW-DF2 put the 7 from the gas 0.56 eV (77%) too low, the 5 splittings on the surface 0.29 eV (31%) too low and the 3 recombinations 0.28 eV (22%) too high. In rev-vdW-DF2, 29 differences between them of over 0.2 eV (0.87 on average) were 58% off, and 86% had the right sign. So rev-vdW-DF2 missed our pass mark (0.2 eV and 25%, with differences under 50% off and 85% right in sign). RPBE met it. Trends between faces are barely tested. No measured case had a halogen, a precursor or a large ligand, or was on Mo or a silicide.", "A random 162 steps were searched again on PET-MAD alone, about three times as hard and from another seed. In rev-vdW-DF2 its top was over 0.1 eV lower (about 14% of a typical barrier) in 24, and that much higher in 11. Only 10 of the lower ones were converged saddles that lead to the products, and those were at most 0.5 eV lower.", "As a test of the program alone, VASP made r²SCAN+rVV10 single points on the same structures for 1099 steps of smaller fragments without spin. Its barriers differed from our DFT code's by a mean 0.004 eV (0.6% of their mean size), and by at most 0.03."], "outcome": "The top is a saddle that was converged on DFT's forces, with a negative curvature along its mode. DFT relaxations from its two sides gave the structures before and after it. Those could stop at 0.05 eV/Å, so either may be a shelf and no true minimum.", "top_above_the_reactants_eV": {"rev-vdW-DF2": 1.35, "r²SCAN+rVV10": 1.32, "optB88-vdW": 1.41, "RPBE": 1.8, "range": "0.48 eV, 33% of their mean size (0.09 eV without RPBE)"}, "reaction_energy_eV": {"rev-vdW-DF2": 0.03, "r²SCAN+rVV10": 0.03, "optB88-vdW": 0.09, "RPBE": 0.18, "range": "0.15 eV, of values near zero (0.06 eV without RPBE)", "signs": "too near zero to tell"}, "rates": {"about": "By transition-state theory, at kT/h over the highest in free energy of the top and the two sides, with no tunnelling, diffusion or count of equivalent paths. Where two fragments meet, a constant is per site, and is to be multiplied by both coverages. The adsorbate's atoms vibrate harmonically on a rigid slab, with imaginary modes and those under 50 cm⁻¹ raised to that, which understates the entropy of what is loosely bound.", "°C": [200, 300, 400], "forward": {"rev-vdW-DF2_zero_point_change_to_the_top_eV": -0.09, "rev-vdW-DF2_prefactor_over_the_top_at_300_°C_per_s": "1.8e+12", "log10_rate_constant_per_s": {"rev-vdW-DF2": [-1.2, 1.2, 2.9], "r²SCAN+rVV10": [-0.9, 1.5, 3.1], "optB88-vdW": [-1.8, 0.7, 2.4], "RPBE": [-6.0, -2.8, -0.5], "range": [5.1, 4.3, 3.6], "range_without_RPBE": [0.9, 0.8, 0.7]}}, "backward": {"rev-vdW-DF2_zero_point_change_to_the_top_eV": -0.01, "rev-vdW-DF2_prefactor_over_the_top_at_300_°C_per_s": "1.3e+12", "log10_rate_constant_per_s": {"rev-vdW-DF2": [-1.8, 0.6, 2.3], "r²SCAN+rVV10": [-1.6, 0.8, 2.5], "optB88-vdW": [-1.9, 0.6, 2.3], "RPBE": [-5.1, -2.1, 0.0], "range": [3.5, 2.9, 2.5], "range_without_RPBE": [0.3, 0.2, 0.2]}}}, "in_rev-vdW-DF2": {"apart": {"COOH*": "O to 1 Rh; C to 1 Rh", "COH*": "C to 3 Rh", "O*": "O to 2 Rh"}, "along_the_path": {"before": {"eV_against_the_top_on_the_structures_mesh": -1.05, "parting_O1–C2_Å": 1.3, "bonded": "O to 1 Rh; C to 2 Rh"}, "top": {"eV_against_the_top_on_the_structures_mesh": 0.0, "parting_O1–C2_Å": 2.0, "bonded": "O to 2 Rh; C to 2 Rh"}, "after": {"eV_against_the_top_on_the_structures_mesh": -0.35, "parting_O1–C2_Å": 3.21, "bonded": "O to 2 Rh; C to 2 Rh"}}, "at_the_top": {"bonds_to_the_slab_Å": {"O1–Rh(s)": [1.95, 1.99], "C2–Rh(s)": [1.95, 1.96]}, "own_bonds_Å": {"C2–O3": 1.3, "O3–H4": 0.99}, "bader_charge_e": -0.67, "bader_charges_e": {"O1": -0.72, "C2": 0.59, "O3": -1.11, "H4": 0.57}, "work_function_eV": {"clean": 5.15, "with_it": 5.18}, "d_band_centre_of_the_bonded_atoms_when_clean_eV": -1.73, "largest_move_of_a_slab_atom_Å": 0.14, "wavenumbers_cm-1": "398i 143 169 267 328 372 393 512 540 1138 1302 3320", "structure_Å": "O1 0.00 0.00 0.59; C2 1.56 -1.25 0.62; O3 2.11 -0.93 1.76; H4 2.72 -0.16 1.65; Rh(s) 0.05 0.63 -1.29; Rh(s) -1.43 -1.19 0.02; Rh(s) 2.13 -1.08 -1.24; Rh(s) 0.67 -2.89 0.02"}}, "run_times": ["a search for a fragment's poses with the learned potential PET-MAD (76 atoms): 368 s on 16 vCPUs (AMD EPYC).", "a search for a step's saddles with the learned potential PET-MAD (76 atoms): 430 s on 16 vCPUs (AMD EPYC).", "rev-vdW-DF2 search for a saddle and its ends in our DFT code, with the learned potential PET-MAD choosing the steps, 2 runs (76 atoms): 694 to 786 s each on 16 vCPUs (AMD EPYC).", "rev-vdW-DF2 relaxation of a slab in our DFT code (72 atoms): 34 s on 16 vCPUs (AMD EPYC).", "rev-vdW-DF2 single point on a slab in our DFT code, with a search for lower electronic states, 3 runs (72 to 76 atoms): 25 to 590 s each on 16 vCPUs (AMD EPYC, Intel Xeon).", "r²SCAN+rVV10 single point on a slab in our DFT code, with a search for lower electronic states, 2 runs (72 to 76 atoms): 122 to 131 s each on 16 vCPUs (AMD EPYC).", "optB88-vdW single point on a slab in our DFT code, with a search for lower electronic states, 2 runs (72 to 76 atoms): 38 to 74 s each on 16 vCPUs (AMD EPYC, Intel Xeon).", "RPBE single point on a slab in our DFT code, with a search for lower electronic states, 2 runs (72 to 76 atoms): 29 to 39 s each on 16 vCPUs (AMD EPYC).", "searches for saddles and their ends with a learned potential, and not DFT (76 atoms): 10 s on one shared H100.", "rev-vdW-DF2 force constants of an adsorbate by finite differences in our DFT code (76 atoms): 512 s on 16 vCPUs (AMD EPYC)."]}